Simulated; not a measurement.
{"formula": "Sc3Co2In3", "space_group": "P-62m", "property": "altermagnetism and spin splitting", "method": {"name": "r²SCAN", "program": "dft", "known_error": "Its classing of a given order agreed with a second analysis for all 137 antiferromagnets in our tests, so it is as sure as the calculated order and structure."}, "notes": ["The remaining notes are on the crystal's structure and ground state.", "r²SCAN puts the magnetic metals Cr, Fe and Co too low in energy beside many of their compounds, so one that has been made can seem unstable, most of all where that element is among its competing phases.", "r²SCAN can give a metal moments that are too large, or that the real one lacks, and can choose the wrong order."], "caution": "Some of these results are doubtful; see the notes after them.", "values": {"is_altermagnet": false, "largest_spin_moment_within_a_sphere_μB": 1.4, "best_other_order_less_best_altermagnet_meV_per_magnetic_atom": -3.1}, "structure": {"cell": {"a": 7.264, "c": 3.362}, "sites": [["Sc", "3f", 0.4189, 0, 0], ["Co", "2d", "1/3", "2/3", 0.5], ["In", "3g", 0.7586, 0, 0.5]], "relaxed_in": "r²SCAN", "starting_structure": "a calculated one from the Alexandria database"}, "ground_state": {"method": "r²SCAN", "program": "dft", "energy_above_hull_meV_per_atom": 58, "magnetic_order": "antiferromagnetic"}, "notes_on_the_results": {"notes": ["In the calculated order, spins are parallel out to 3.36 Å, and opposed in 2/3 of the Co–Co pairs at 4.19 Å and in 2/3 at 5.38 Å. The real crystal's pattern can be another.", "It isn't an altermagnet, since a translation takes one spin's atoms to the other's, which makes the two spins' bands the same at every k-point. Of the orders that were searched, the best altermagnet lies within 4 meV per Co of it, which is too close to rank.", "The remaining notes are on the crystal's structure and ground state.", "The pattern of the opposed spins is in doubt, since the order that was lowest in rougher runs seems to lack a change of structure by which the ground state gained.", "In its magnetic order, a distortion strains the crystal by up to 0.5% and shifts atoms by up to 0.10 Å, which is averaged out in the structure that is given."]}}